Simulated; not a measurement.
{"formula": "Ca2AgNi2V3O12", "space_group": "I4_1/acd", "property": "effective masses", "method": {"name": "r²SCAN+U without spin–orbit coupling or phonons, as the bare bands' conductivity masses, averaged over each edge's carriers at 300 K", "program": "The DFT code and BoltzTraP2 26.3.1"}, "notes": ["A carrier's mass is the harmonic mean over directions.", "The distance to the next band is the least at one k-point, among the states within 0.1 eV of the edge.", "The moments are held in their order, which a real crystal may have lost at 300 K. Another order, even of nearly the same energy, can halve or double a heavy mass.", "These masses can depend strongly on the U, and with the same U two codes differed by a quarter in one of our tests. Real carriers in such a crystal may hop as small polarons, which are left out.", "Coordinates of k are in the reciprocal axes of the conventional cell.", "The remaining notes are on the crystal's structure and ground state.", "In our tests on oxides of divalent Mn or Ni, the gap in r²SCAN with a U was mostly too narrow, by up to 1.8 eV.", "r²SCAN+U can choose the wrong magnetic order, or give one to a crystal that really has none."], "caution": "Some of these results are doubtful; see the notes after them.", "structure": {"origin_choice": 2, "cell": {"a": 12.398, "c": 12.382}, "sites": [["Ag", "8b", 0, 0.25, 0.125], ["Ca", "16e", 0.1213, 0, 0.25], ["Ni", "16c", 0, 0, 0], ["V", "8a", 0, 0.25, 0.375], ["V", "16e", 0.3721, 0, 0.25], ["O", "32g", 0.0408, 0.0473, 0.6543], ["O", "32g", 0.0551, 0.1516, 0.9564], ["O", "32g", 0.1543, 0.0337, 0.4493]], "relaxed_in": "r²SCAN+U (U = 2.4 eV on Ni and 1 eV on V)", "starting_structure": "a calculated one from the Materials Project"}, "values": {"electron_mass_mₑ": 18, "electron_masses_by_direction_mₑ": {"in the ab plane": 18, "along c": 18}, "electron_density_of_states_mass_mₑ": 12, "effective_density_of_conduction_states_at_300_K_per_cm3": 1.1e+21, "conduction_bottom_at": "zone-boundary point k = (1, 0, 0)", "distance_to_the_next_conduction_band_of_its_spin_eV": 0.0, "hole_mass_mₑ": 21, "hole_masses_by_direction_mₑ": {"in the ab plane": 19, "along c": 28}, "hole_density_of_states_mass_mₑ": 12, "effective_density_of_valence_states_at_300_K_per_cm3": 1.1e+21, "valence_top_at": "Γ", "distance_to_the_next_valence_band_of_its_spin_eV": 0.0}, "ground_state": {"method": "r²SCAN+U", "program": "dft", "energy_above_hull_meV_per_atom": 0, "magnetic_order": "antiferromagnetic", "kind_of_order_is_decided_in_this_method": false}, "notes_on_the_results": {"notes": ["The conduction band comes within 0.02 eV of its bottom at Γ too.", "The remaining notes are on the crystal's structure and ground state.", "The magnetic order is undecided, since the lowest states are too close to rank with confidence.", "The gap depends on the order: in r²SCAN+U and on the same k-points, another state, with a net moment of 1.0 μB per formula unit, has a gap that is 0.08 eV narrower."], "on_the_method": {"known_error": "We have no test on magnets or on bands as narrow as its electrons' and holes', whose masses depend strongly on the functional and the U, and whose real carriers often hop as small polarons."}}, "run_times": {"this_property": ["r²SCAN+U single point with band energies, 9 runs (80 atoms, 45 k-points, spin-polarised): from 2.5 min (bands at 18 k-points) to 12 min (bands at 108 k-points) on 16 vCPUs, summing to 76 min.", "BoltzTraP2, band interpolation and Boltzmann transport (80 atoms, 48 bands, 187 irreducible k-points): 6 s on 4 vCPUs (AMD EPYC).", "Together these used 20 vCPU-hours."]}}